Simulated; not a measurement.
{"formula": "ScNi5", "space_group": "P6/mmm", "property": "shifts of the vibrations at Γ with pressure", "method": {"name": "harmonic modes at Γ, from force constants by displacements in r²SCAN, in cells with 2% less and more volume, with the shape and atoms relaxed, in the same magnetic order", "program": "The DFT code, with our own scripts for the modes and their slopes", "known_error": "In our only test on a metal, Sb, the slope was nearly twice the measured one, while in 14 insulators without moments, half of 62 measured slopes, all under 10 cm⁻¹ per GPa, were met within 0.4."}, "notes": ["A Grüneisen parameter is −d ln ν/d ln V, and a slope is that times the frequency over the bulk modulus, both at zero pressure and 0 K.", "In our tests, two codes' Grüneisen parameters differed by up to 0.15 for lines above 170 cm⁻¹, and mostly by up to 0.4 for those from 90 to 150, and none under 90 was compared. For a line near 90 cm⁻¹ that pressure softens fast, they were −5.9 and −4.4.", "In our tests on 20 non-magnetic metals in r²SCAN, 1.5 times the k-points along each axis changed the highest line's Grüneisen parameter by 3% or less in 18, and by 10 and 14% in the other two.", "The k-points can move a metal's low modes far: in our tests a denser mesh raised one by half in one metal, and made a large imaginary one real in another.", "The remaining notes are on the crystal's structure and ground state.", "r²SCAN can give a metal moments that are too large, or that the real one lacks, and can choose the wrong order."], "caution": "Some of these results are doubtful; see the notes after them.", "values": {"highest_mode_slope_cm-1_per_GPa": 4.5, "highest_mode_gruneisen_parameter": 2.16, "least_gruneisen_parameter_of_modes_from_50_cm-1": -3.9, "modes": [{"frequency_cm-1": 77, "symmetry": "B1u", "allowed_in": "neither Raman nor infrared", "gruneisen_parameter": -3.9, "slope_cm-1_per_GPa": -1.7, "kinetic_energy_and_motion": "Ni 100%"}, {"frequency_cm-1": 89, "symmetry": "A2u", "allowed_in": "infrared", "gruneisen_parameter": 2.7, "slope_cm-1_per_GPa": 1.4, "kinetic_energy_and_motion": "Sc 86%"}, {"frequency_cm-1": 145, "symmetry": "E1u", "allowed_in": "infrared", "gruneisen_parameter": 1.9, "slope_cm-1_per_GPa": 1.6, "kinetic_energy_and_motion": "Ni 77%, Sc 23%"}, {"frequency_cm-1": 179, "symmetry": "E2g", "allowed_in": "Raman", "gruneisen_parameter": 2.24, "slope_cm-1_per_GPa": 2.3, "kinetic_energy_and_motion": "Ni 100%"}, {"frequency_cm-1": 211, "symmetry": "E1u", "allowed_in": "infrared", "gruneisen_parameter": 2.03, "slope_cm-1_per_GPa": 2.4, "kinetic_energy_and_motion": "Sc 60%, Ni 40%"}, {"frequency_cm-1": 215, "symmetry": "E2u", "allowed_in": "neither Raman nor infrared", "gruneisen_parameter": 1.8, "slope_cm-1_per_GPa": 2.2, "kinetic_energy_and_motion": "Ni 100%"}, {"frequency_cm-1": 273, "symmetry": "B1g", "allowed_in": "neither Raman nor infrared", "gruneisen_parameter": 1.75, "slope_cm-1_per_GPa": 2.7, "kinetic_energy_and_motion": "Ni 100%"}, {"frequency_cm-1": 282, "symmetry": "E1u", "allowed_in": "infrared", "gruneisen_parameter": 2.03, "slope_cm-1_per_GPa": 3.2, "kinetic_energy_and_motion": "Ni 97%"}, {"frequency_cm-1": 333, "symmetry": "A2u", "allowed_in": "infrared", "gruneisen_parameter": 2.03, "slope_cm-1_per_GPa": 3.8, "kinetic_energy_and_motion": "Ni 100%"}, {"frequency_cm-1": 370, "symmetry": "B2u", "allowed_in": "neither Raman nor infrared", "gruneisen_parameter": 2.16, "slope_cm-1_per_GPa": 4.5, "kinetic_energy_and_motion": "Ni 100%"}], "bulk_modulus_GPa": 177, "percent_change_of_axes_for_1_percent_of_volume": {"a": 0.36, "c": 0.29}}, "structure": {"cell": {"a": 4.701, "c": 3.916}, "sites": [["Sc", "1a", 0, 0, 0], ["Ni", "2c", "1/3", "2/3", 0], ["Ni", "3g", 0.5, 0, 0.5]], "relaxed_in": "r²SCAN", "starting_structure": "a measured one from the Crystallography Open Database"}, "ground_state": {"method": "r²SCAN", "program": "dft", "energy_above_hull_meV_per_atom": 14, "magnetic_order": "ferromagnetic"}, "notes_on_the_results": {"notes": ["If it's really a metal, free electrons largely hide the infrared lines.", "A separate calculation of its harmonic spectrum, by frozen waves, found no imaginary mode at its own wavevectors."]}, "run_times": {"this_property": ["r²SCAN relaxation in a fixed cell, 5 runs (6 atoms, 1,573 k-points, spin-polarised, 1 step): 7 to 8 s each on 16 vCPUs (AMD EPYC), summing to 39 s.", "r²SCAN finite-difference Γ-point phonons with their ground state, 3 runs (6 atoms, 1,573 k-points, spin-polarised): 3.5 to 3.9 min each on 16 vCPUs (AMD EPYC), summing to 11 min.", "Together these used 3.1 vCPU-hours."]}}